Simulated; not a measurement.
{"formula": "Cr2ZrTaO8", "space_group": "Cmmm", "property": "magnetocrystalline anisotropy and orbital moments", "method": {"name": "r²SCAN with spin–orbit coupling, by second variation with a local stand-in for r²SCAN's exchange–correlation kernel in the spins' response", "program": "dft", "known_error": "On 20 ferromagnetic metals in our tests, given their measured structures and orders, it had the measured easy direction for 15 and the anisotropy constant within a factor of two for 10, but another order can reverse its sign."}, "notes": ["The finest k-mesh has 3,072 points, with 82 empty bands and a smearing of 0.1 eV.", "An element's sites are numbered as they come in the structure.", "The remaining notes are on the crystal's structure and ground state.", "r²SCAN+U can choose the wrong magnetic order, or give one to a crystal that really has none."], "caution": "The crystal's structure or ground state is in some doubt; see the notes after the results.", "structure": {"cell": {"a": 6.554, "b": 6.544, "c": 6.169}, "sites": [["Cr", "4k", 0, 0, 0.2503], ["Zr", "2b", 0.5, 0, 0], ["Ta", "2c", 0.5, 0, 0.5], ["O", "4g", 0.1835, 0, 0], ["O", "4h", 0.1935, 0, 0.5], ["O", "8n", 0, 0.2989, 0.2623]], "relaxed_in": "r²SCAN+U (U = 1 eV on Cr)", "starting_structure": "a calculated one from the Alexandria database"}, "values": {"anisotropy_constant_MJ_per_m3": null}, "ground_state": {"method": "r²SCAN+U", "program": "dft", "energy_above_hull_meV_per_atom": 71, "magnetic_order": "ferromagnetic"}, "notes_on_the_results": {"notes": ["None of the figures below is given as a value, since it is an oxide or a halide that comes out as a metal, which is often false and then spoils the anisotropy.", "Spin–orbit coupling is added to the collinear state by second variation. In r²SCAN the spin moments within atomic spheres are Cr 2.16, O1 −0.07, O2 −0.05 μB. This calculation leaves out the U, so its moments and gap differ from the ground state's. The net spin moment gives μ₀M = 0.44 T.", "The easiest direction comes out as c. Spins along b cost 0.0156 meV per magnetic atom more, and along a, the hardest, 0.0772. The barrier between the first two is K = 0.0379 MJ/m³, to within about 0.0067 from the k-points and their smearing.", "Orbital moments within atomic spheres, in second variation, with the spins along c and then along b, and positive where parallel to the atom's spin: Cr −0.036 and −0.039; Ta −0.006 and −0.005 μB.", "The remaining notes are on the crystal's structure and ground state.", "The ground state's Fermi level lies about 0.6 eV below a gap of about 1.0 eV, with 1 hole between them for every 12 atoms.", "The crystal comes out as a metal with its U, which suits insulators: a U favours moments, and an order of charges or orbitals that would open a gap can be missed."]}, "run_times": {"this_property": ["r²SCAN single point with force-theorem magnetic anisotropy, 2 runs (12 atoms, 384 k-points, spin-polarised): 38 s and 89 s (3,072-point k-mesh for the non-self-consistent bands) on 16 vCPUs (AMD EPYC).", "pymatgen, Ewald sums of magnetic dipoles: 1 s on 4 vCPUs (AMD EPYC).", "Together these used 34 vCPU-minutes."]}}